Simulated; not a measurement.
{"formula": "Y7BCl12", "space_group": "R-3", "property": "electric field gradients and quadrupole couplings", "method": {"name": "r²SCAN+rVV10", "program": "dft", "known_error": "In our tests on 74 crystals, none a known magnet or with a U, 83 quadrupole couplings lay typically 10% from the measured ones, but small ones can be far off, and in four salts with nearly degenerate d orbitals Fe's Mössbauer splittings were mostly 1.6 to 3 times too large."}, "notes": ["The gradients are for atoms at rest. Vzz is the tensor's principal value of largest size. A coupling is the size of eQVzz/h, for the isotope's tabulated quadrupole moment Q (Stone, IAEA, INDC(NDS)-0833, 2021). A site's number counts its element's sites in the structure's order.", "The gradients are those of the magnetic state, whose order, uneven filling of the orbitals or slight distortion can give a site a gradient or an asymmetry that the structure's symmetry forbids. Where it makes a site's atoms differ, the largest is given. An NQR line leaves out the hyperfine field of that order, which would split it.", "The remaining notes are on the crystal's structure and ground state.", "Without a U, r²SCAN+rVV10 can turn an insulating oxide or halide with moments into a metal.", "r²SCAN+rVV10 can give a metal moments that are too large, or that the real one lacks, and can choose the wrong order."], "caution": "Some of these results are doubtful; see the notes after them.", "structure": {"cell": {"a": 13.719, "c": 9.275}, "sites": [["Y", "3a", 0, 0, 0], ["Y", "18f", 0.0442, 0.1657, 0.3433], ["B", "3b", 0, 0, 0.5], ["Cl", "18f", 0.0228, 0.5867, 0.1634], ["Cl", "18f", 0.0498, 0.1846, 0.8425]], "relaxed_in": "r²SCAN+rVV10", "starting_structure": "a calculated one from the Alexandria database"}, "values": {"sites": {"Y1": {"Vzz_1e21_V_per_m2": -0.94, "asymmetry": 0.0}, "Y2": {"Vzz_1e21_V_per_m2": -8.13, "asymmetry": 0.17}, "B": {"Vzz_1e21_V_per_m2": 0.15, "asymmetry": 0.0, "isotope": "11B", "quadrupole_coupling_size_MHz": 0.143, "highest_NQR_line_MHz": 0.071}, "Cl1": {"Vzz_1e21_V_per_m2": -5.08, "asymmetry": 0.85, "Vzz_axis": "at 89° to its shortest bond (to Y)", "isotope": "35Cl", "quadrupole_coupling_size_MHz": 10.0, "highest_NQR_line_MHz": 5.6}, "Cl2": {"Vzz_1e21_V_per_m2": 1.11, "asymmetry": 0.41, "Vzz_axis": "towards a neighbouring Y", "isotope": "35Cl", "quadrupole_coupling_size_MHz": 2.2, "highest_NQR_line_MHz": 1.13}}}, "ground_state": {"method": "r²SCAN+rVV10", "program": "dft", "energy_above_hull_meV_per_atom": 6, "magnetic_order": "ferromagnetic", "kind_of_order_is_decided_in_this_method": false}, "notes_on_the_results": {"notes": ["By Löwdin's projections, Cl1's p orbital along the axis of Vzz holds 1.88 electrons, and the two across it 1.79 each on average; Cl2's p orbital along the axis of Vzz holds 1.79 electrons, and the two across it 1.81 each on average. These counts move charge from anions to cations, so they compare only between sites with like neighbours, and to about 0.03 electron. In our tests an imbalance of under 0.2 electron followed the gradient poorly.", "At Y1, Y2 and B, a coarser mesh of k-points may change the gradient by up to a quarter, or by 0.04 × 10²¹ V/m² where it is small.", "Where the asymmetry is near 1, Vzz's sign and axis say little.", "The remaining notes are on the crystal's structure and ground state.", "The magnetic order is undecided, since the lowest states are too close to rank with confidence."]}, "run_times": {"this_property": ["r²SCAN+rVV10 single point with electric field gradients, 2 runs (20 atoms, spin-polarised): 87 s (6×6×6 k-mesh) and 2.4 min (400 k-points) on 16 vCPUs (Intel Xeon).", "r²SCAN+rVV10 single point (20 atoms, 6×6×6 k-mesh, spin-polarised): 54 s on 16 vCPUs (AMD EPYC).", "Together these used 76 vCPU-minutes."]}}